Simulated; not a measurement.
{"formula": "LiOsO3", "space_group": "R-3c", "property": "phonon spectrum", "method": {"name": "harmonic phonons by finite displacements in r²SCAN", "program": "Our DFT code for the forces and phonopy 4.13 for the interpolation, with our own scripts for the force constants and sums", "known_error": "In our tests of r²SCAN, 11 of 136 crystals with a measured structure had an imaginary mode, and in 7 crystals whose lowest mode was at 20i to 73i cm⁻¹, VASP's lay within 9 cm⁻¹ of it."}, "notes": ["The force constants are from frozen waves at 4 distinct wavevectors, on a superlattice that is at least 10 Å across.", "The LO–TO splitting is from Born charges and ε∞ found by perturbation theory in our DFT code with PBEsol+U, on the crystal as relaxed in PBEsol+U, with a U of 2.5 eV on Os, so the longitudinal modes and the highest frequency are less sure than the rest.", "The zone's boundary is listed only where a wave doubles the cell.", "The dispersion's lines are in the reciprocal axes of the conventional cell, and run from Γ up to the wave that doubles the primitive cell. A point with * is interpolated, which is least sure for the lowest branches, and can make a real mode imaginary. At ζ = 0 the longitudinal modes have their shift for that direction.", "A negative frequency is an imaginary one.", "Wavevectors q are in the reciprocal axes of the conventional cell.", "The values leave out spin–orbit coupling.", "The remaining notes are on the crystal's structure and ground state.", "A real form can lie above another if it is made at high pressure or temperature. DFT can also misrank two forms, as r²SCAN puts rutile above anatase, and hcp Co above bcc.", "With spin–orbit coupling a gap in r²SCAN is usually too narrow, so it needn't be nearer the real one than the gap without.", "The magnetic orders were compared without spin–orbit coupling, which is strong on Os, and can change which is lowest.", "r²SCAN can choose the wrong magnetic order, or give one to a crystal that really has none."], "caution": "Some of these results are doubtful; see the notes after them.", "values": {"has_imaginary_modes": true, "most_imaginary_frequency_cm-1": -152, "most_imaginary_at": "Γ", "highest_frequency_cm-1": 780, "optical_frequencies_at_gamma_cm-1": [-152, -105, 213, 213, 225, 225, 243, 270, 270, 313, 313, 317, 409, 410, 410, 410, 415, 509, 509, 529, 529, 577, 630, 630, 720, 720, 780], "frequencies_at_zone_boundary_cm-1": {"q = (1/2, 0, 1/2)": [-128, -128, 129, 129, 154, 154, 174, 174, 248, 248, 301, 301, 337, 337, 367, 367, 382, 382, 449, 449, 526, 526, 536, 536, 669, 669, 684, 684, 750, 750], "q = (0, 1/2, 1)": [-122, -99, 87, 102, 127, 175, 201, 204, 229, 240, 293, 295, 317, 326, 333, 353, 412, 426, 460, 477, 523, 524, 528, 535, 580, 586, 618, 721, 762, 770], "q = (0, 0, 3/2)": [-106, -106, 139, 139, 139, 139, 190, 190, 283, 283, 283, 283, 362, 362, 368, 368, 368, 368, 448, 448, 522, 522, 522, 522, 682, 682, 682, 682, 740, 740]}, "dispersion_cm-1": {"(ζ, 0, 0)": {"ζ = 0": [-152, -105, 0, 0, 0, 213, 213, 225, 234, 243, 270, 274, 313, 317, 345, 409, 410, 410, 410, 415, 509, 529, 529, 546, 577, 630, 720, 720, 720, 780], "ζ = 3/4*": [-115, -107, 106, 123, 145, 158, 174, 198, 252, 265, 272, 313, 326, 348, 354, 378, 384, 392, 447, 454, 524, 525, 527, 531, 608, 677, 677, 684, 744, 769], "ζ = 3/2": [-122, -99, 87, 102, 127, 175, 201, 204, 229, 240, 293, 295, 317, 326, 333, 353, 412, 426, 460, 477, 523, 524, 528, 535, 580, 586, 618, 721, 762, 770]}, "(ζ, ζ, 0)": {"ζ = 0": [-152, -105, 0, 0, 0, 213, 213, 225, 234, 243, 270, 274, 313, 317, 345, 409, 410, 410, 410, 415, 509, 529, 529, 546, 577, 630, 720, 720, 720, 780], "ζ = 1/3*": [-125, -117, 112, 132, 137, 159, 163, 186, 235, 252, 291, 313, 320, 345, 357, 370, 380, 393, 463, 473, 526, 527, 532, 532, 594, 629, 659, 698, 761, 771], "ζ = 1/2": [-122, -99, 87, 102, 127, 175, 201, 204, 229, 240, 293, 295, 317, 326, 333, 353, 412, 426, 460, 477, 523, 524, 528, 535, 580, 586, 618, 721, 762, 770]}, "(0, 0, ζ)": {"ζ = 0": [-112, -105, 0, 0, 0, 213, 213, 225, 225, 243, 270, 270, 313, 313, 373, 409, 410, 410, 410, 415, 509, 509, 529, 529, 630, 630, 703, 720, 720, 780], "ζ = 3/4*": [-112, -100, 79, 79, 107, 179, 179, 232, 260, 260, 281, 281, 331, 331, 362, 382, 398, 398, 429, 440, 513, 513, 527, 527, 644, 644, 713, 713, 713, 769], "ζ = 7/8*": [-113, -99, 90, 90, 124, 174, 174, 228, 264, 264, 284, 284, 336, 336, 361, 378, 394, 394, 433, 443, 514, 514, 526, 526, 649, 649, 709, 709, 716, 765], "ζ = 3/2": [-106, -106, 139, 139, 139, 139, 190, 190, 283, 283, 283, 283, 362, 362, 368, 368, 368, 368, 448, 448, 522, 522, 522, 522, 682, 682, 682, 682, 740, 740]}}, "density_of_states": {"bin_width_cm-1": 40, "percent_of_modes": [0, 1, 5, 6, 8, 3, 7, 6, 9, 8, 3, 6, 1, 12, 1, 4, 3, 4, 3, 4], "percent_imaginary": 6.7}, "mean_frequency_cm-1": null, "zero_point_energy_meV_per_atom": null, "vibrational_entropy_J_per_K_mol_atoms": null, "isochoric_heat_capacity_J_per_K_mol_atoms": null}, "structure": {"cell": {"a": 5.1, "c": 13.145}, "sites": [["Li", "6a", 0, 0, 0.25], ["Os", "6b", 0, 0, 0], ["O", "18e", 0.3744, 0, 0.25]], "relaxed_in": "r²SCAN", "starting_structure": "a calculated one from the Materials Project"}, "ground_state": {"method": "r²SCAN", "program": "our DFT code", "energy_above_hull_meV_per_atom": 7, "magnetic_order": "antiferromagnetic"}, "notes_on_the_results": {"notes": ["There are imaginary modes at 4 of the 4 wavevectors that were calculated. The lowest calculated mode is 152i cm⁻¹ at Γ. It has 92% of its kinetic energy on Li, and moves the atoms mostly along c. Li moves furthest. So the crystal would distort at 0 K, unless zero-point motion prevents it. Heat can make such a structure stable, which harmonic phonons can't show.", "The optical frequencies at Γ are without the shift of the longitudinal modes, which takes none above the highest.", "The sums over the modes don't count as values, since they need every mode to be real. With every imaginary mode, which is 6.7% of all, taken as a real one of the same size, the sums over the zone give a mean frequency of 385 cm⁻¹, a zero-point energy of 71.5 meV per atom, and at 298 K an entropy of 17.6 and a heat capacity of 18.4 J/(K·mol of atoms). The lowest gap in the spectrum runs from 477 to 509 cm⁻¹.", "The forces are those of its calculated antiferromagnetic order at 0 K.", "The remaining notes are on the crystal's structure and ground state.", "The crystal lies 7 meV per atom above another structure of this formula, one from the Materials Project in space group R3c.", "Without a U, the gap in r²SCAN of a compound with moments on an open d shell can be several times too narrow."]}, "run_times": {"this_property": ["Our DFT code, r²SCAN single point, 30 runs (spin-polarised): from 8 s (10 atoms, 8×8×8 k-mesh) to 77 s (20 atoms, 256 k-points) on 16 vCPUs, summing to 16 min.", "Our DFT code, PBEsol+U single point, 3 runs (10 atoms, spin-polarised): from 5 s (108 k-points) to 11 s (432 k-points) on 4 vCPUs, summing to 26 s.", "Our DFT code, PBEsol+U relaxation (10 atoms, 6×6×6 k-mesh, spin-polarised, 5 steps): 7 s on 16 vCPUs (AMD EPYC).", "Our DFT code, PBEsol+U single point with band energies, 2 runs (10 atoms, 432 k-points, spin-polarised): 10 s (bands at 98 k-points) and 13 s (bands at 248 k-points) on 16 vCPUs (AMD EPYC).", "Our DFT code, PBEsol+U single point with band energies (10 atoms, 432 k-points, bands at 60 k-points, spin-polarised): 12 s on 4 vCPUs (Intel Xeon).", "Our DFT code, PBEsol+U DFPT permittivity and Born charges with their ground state (10 atoms, 6×6×6 k-mesh, further k-points of its own for the field's response, spin-polarised): 31 s on 16 vCPUs (AMD EPYC).", "phonopy, phonon spectrum and thermal properties from given force constants (10 atoms): 3 s on 4 vCPUs (AMD EPYC).", "phonopy, phonon density of states from given force constants (10 atoms): 2 s on 4 vCPUs (AMD EPYC).", "phonopy, phonon dispersion from given force constants (10 atoms): 2 s on 4 vCPUs (AMD EPYC).", "Together these used 4.7 vCPU-hours."]}}